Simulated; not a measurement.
{"material": "amorphous Ta₈₉Al₆Zr₅ oxide", "nominal_atomic_percent": {"Al": 1.76, "O": 70.72, "Ta": 26.06, "Zr": 1.46}, "how_its_cells_were_made": "The learned potential PET-MAD-S 1.6 cooled 6 melts of about 101 atoms (starting temperature 3900 to 4500 K) at 87 to 98 K/ps, with its pressure corrected to DFT's, to 45% of their starting temperature, and then to 300 K in a few ps. VASP, in r²SCAN+rVV10 without spin, then relaxed each glass's atoms and volume at 0 K. Springs kept the hot anions from pairing. So fast a quench leaves more disorder than a real glass has, and the composition may really crystallise or unmix.", "cell": "Number 1 of 6. One cell's values scatter about the glass's.", "atoms_in_the_cell": {"Al": 2, "O": 70, "Ta": 26, "Zr": 1}, "structure": {"method": "A learned potential's quench, last relaxed in r²SCAN+rVV10 by our DFT code.", "cubic_cell_side_angstrom": 10.783, "positions_angstrom": {"Al": [[3.01, 7.95, 4.76], [0.5, 6.54, 4.31]], "O": [[3.36, 1.35, 2.97], [8.79, 0.11, 0.39], [3.5, 10.41, 0.95], [6.09, 0.79, 10.61], [5.17, 1.89, 8.06], [3.78, 5.03, 10.0], [9.45, 3.82, 5.28], [5.79, 3.66, 5.06], [9.68, 6.53, 10.24], [8.43, 8.8, 9.23], [6.18, 4.0, 9.28], [1.2, 8.08, 5.19], [7.92, 2.44, 3.71], [6.55, 8.78, 0.58], [1.01, 10.32, 2.99], [9.17, 4.23, 2.31], [9.05, 2.67, 9.0], [9.18, 9.45, 3.19], [3.58, 10.54, 7.32], [7.65, 7.75, 7.11], [0.58, 4.71, 3.68], [1.97, 6.65, 8.62], [1.26, 0.0, 5.8], [2.5, 2.19, 6.45], [5.82, 2.5, 2.15], [7.99, 7.13, 1.77], [1.8, 8.15, 0.4], [4.6, 5.04, 3.21], [6.0, 9.42, 8.71], [7.26, 0.07, 5.59], [6.11, 5.68, 6.72], [5.65, 10.6, 2.62], [0.84, 2.03, 4.05], [0.38, 3.96, 7.57], [9.34, 9.74, 6.7], [8.56, 5.09, 7.87], [6.92, 8.66, 4.11], [4.56, 7.01, 0.74], [0.59, 3.03, 10.64], [8.07, 2.58, 0.33], [10.53, 6.9, 2.56], [6.88, 6.47, 9.65], [9.94, 1.64, 2.09], [3.2, 7.92, 6.62], [2.29, 6.66, 3.55], [10.23, 7.15, 7.58], [4.63, 7.16, 4.71], [7.69, 0.35, 8.47], [10.29, 8.88, 0.81], [10.55, 0.68, 9.03], [2.45, 0.64, 9.38], [5.18, 1.07, 4.97], [2.82, 4.0, 4.94], [3.8, 4.79, 7.32], [6.62, 4.96, 1.26], [3.3, 8.9, 9.49], [1.02, 9.27, 8.0], [3.72, 2.34, 0.24], [7.24, 6.02, 4.0], [4.58, 7.07, 8.75], [2.38, 3.78, 1.81], [9.6, 6.95, 4.82], [5.61, 9.17, 6.32], [1.65, 5.76, 0.32], [7.49, 2.61, 6.93], [1.33, 5.77, 6.03], [0.67, 0.37, 0.52], [10.04, 1.67, 6.65], [2.49, 3.18, 8.73], [3.58, 9.66, 4.35]], "Ta": [[5.57, 10.02, 4.43], [10.15, 3.26, 3.63], [2.0, 0.55, 4.15], [7.49, 3.43, 1.87], [10.73, 0.02, 7.22], [1.21, 7.59, 7.12], [2.13, 4.14, 6.77], [4.64, 1.16, 1.59], [8.66, 6.87, 8.53], [7.29, 10.02, 10.24], [5.67, 5.62, 4.79], [6.78, 2.11, 5.24], [7.44, 9.63, 7.18], [0.11, 7.09, 0.76], [3.08, 6.93, 10.19], [2.48, 3.72, 10.66], [9.4, 3.47, 7.2], [6.45, 6.8, 0.66], [2.76, 4.82, 3.3], [10.11, 10.45, 1.94], [4.35, 8.9, 7.79], [5.3, 5.34, 8.34], [2.13, 10.09, 10.62], [8.44, 7.63, 3.56], [3.38, 1.54, 7.98], [10.01, 1.78, 10.49]], "Zr": [[6.91, 2.18, 9.13]]}}, "density": {"method": "The volume that VASP's r²SCAN+rVV10 gave after the learned potential's quench.", "known_error": "It was 4% from the measured density (root mean square) in 45 oxide glasses and dense films.", "g_per_cm3": 7.91}, "thermal_conductivity": {"method": "Calculated by the harmonic theory of Allen and Feldman, in r²SCAN+rVV10 without spin, by our plane-wave PAW DFT code. That relaxed the cell's atoms again at its volume, to 0.003 eV/Å, and found its force constants by perturbation theory, at 500 eV and Γ. They were interpolated to 4×4×4 wavevectors, with the long-ranged forces of the Born charges. A mode's diffusivity sums its couplings to the others by the heat flux, and we gave that sum's delta function a Gaussian's standard deviation of 1.1 meV, which is four spacings of the lower half of the modes. The modes have Bose–Einstein statistics, and the structure is frozen at every temperature. Anharmonicity, the long free paths of sound waves, any electrons' heat and a film's interfaces are left out.", "known_error": "It usually reads low, and it failed its check on films. For about 55 bulk oxide glasses at room temperature, it gave a median 0.8 of the measured value, and 0.65 to 1.1 for eight in ten. About a quarter of those were measured as diffusivities, which we multiplied by our own heat capacities. For 19 oxide and nitride films the median was 0.8 too, but that range was 0.5 to 1.6, and it predicted the changes between one laboratory's films no better than assuming none. In–Zn and In–Ga–Zn oxides read 0.45 to 0.75, and no oxide of Hf or Zr could be checked. Other temperatures are nearly unchecked, and the cold values can be much lower still, as Si₃N₄'s was at 100 K.", "at_300_k_w_per_m_k": 0.779, "along_x_y_and_z_at_300_k_w_per_m_k": [0.837, 0.794, 0.706], "by_temperature_w_per_m_k": {"100 K": 0.39, "150 K": 0.536, "200 K": 0.642, "250 K": 0.72, "300 K": 0.779, "400 K": 0.856, "500 K": 0.901, "600 K": 0.93}}, "dielectric_response": {"method": "Perturbation theory in r²SCAN+rVV10 by our DFT code, on a shifted 2×2×2 mesh, with the ions' part from the harmonic modes at Γ. One soft mode can dominate that part in a cell.", "known_error": "These weren't themselves checked against measurements. In 356 oxide cells both constants were a median 2% above those of a method in VASP, whose static constant erred by about 25% against measured oxides. That one was 1.6 to 1.8 times too high for five of nine films with much La or Zr, and only 0.4 to 0.6 of the four highest measured constants, those of Nb₂O₅, SrTa₂O₆, LaLuO₃ and a bismuth borate.", "electronic_dielectric_constant": 4.64, "static_dielectric_constant": 25.3, "mean_born_charges_e": {"Al": 3.53, "O": -2.57, "Ta": 6.42, "Zr": 5.82}}, "run_times": ["r²SCAN+rVV10 relaxation, perturbation theory with a field and Allen–Feldman sums in our DFT code (99 atoms): 415 s on 16 vCPUs (AMD EPYC)."]}